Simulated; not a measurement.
{"formula": "C8HCsN4O2", "space_group": "P-1", "property": "band gap under pressure", "method": {"name": "r²SCAN+rVV10, from cells of slightly less and more volume with the shape and atoms relaxed, at 0 K", "program": "dft", "known_error": "In our tests of r²SCAN on nine mostly stiff crystals without moments, the gap's dE/d ln V was on average 1.0 eV from the measured one and its dE/dP 7 meV per GPa, though a soft crystal's error per GPa can be many times that."}, "notes": ["The remaining notes are on the crystal's structure and ground state.", "The gap in r²SCAN+rVV10 is typically 20 to 30% too narrow, by our tests."], "caution": "Some of these results are doubtful; see the notes after them.", "values": {"gap_slope_with_pressure_meV_per_GPa": -155, "gap_slope_with_log_volume_eV": 2.32, "least_direct_gap_slope_with_log_volume_eV": null, "hydrostatic_bulk_modulus_GPa": 14.9}, "structure": {"cell": {"a": 5.764, "b": 9.14, "c": 9.447, "alpha": 111.22, "beta": 89.5, "gamma": 101.67}, "sites": [["Cs", "2i", 0.1181, 0.2827, 0.0066], ["C", "2i", 0.2065, 0.3638, 0.456], ["C", "2i", 0.2571, 0.9293, 0.5864], ["C", "2i", 0.2931, 0.7377, 0.3568], ["C", "2i", 0.3514, 0.4683, 0.719], ["C", "2i", 0.3652, 0.3637, 0.5685], ["C", "2i", 0.4191, 0.0887, 0.2519], ["C", "2i", 0.446, 0.8552, 0.6095], ["C", "2i", 0.4753, 0.7378, 0.4712], ["O", "2i", 0.1843, 0.0422, 0.678], ["O", "2i", 0.2601, 0.6543, 0.2225], ["N", "2i", 0.0792, 0.3617, 0.3605], ["N", "2i", 0.171, 0.8529, 0.435], ["N", "2i", 0.3044, 0.0368, 0.1374], ["N", "2i", 0.3302, 0.5544, 0.8413], ["H", "2i", 0.0409, 0.8867, 0.3871]], "relaxed_in": "r²SCAN+rVV10", "starting_structure": "a measured one from the Crystallography Open Database"}, "ground_state": {"method": "r²SCAN+rVV10", "program": "dft", "energy_above_hull_meV_per_atom": 283, "band_gap_eV": 1.77, "magnetic_order": "none"}, "notes_on_the_results": {"notes": ["With 2% less and more volume (steps of 0.02 in ln V), and the shape and atoms relaxed, the pressure changes by +0.32 and −0.28 GPa, which is a bulk modulus of 14.9 GPa. Each 1% of volume changes a by 0.44%, b by 0.22% and c by 0.39%, and the angles too.", "The r²SCAN+rVV10 gap changes by −47 meV when squeezed and by +46 meV when stretched, so dE/d ln V is 2.32 eV and dE/dP is −155.0 meV per GPa.", "The least direct gap changes by −36 meV when squeezed and by +25 meV when stretched. Those make no single slope. The squeezed side alone gives a dE/d ln V of 1.82 eV and the stretched side 1.27, and neither counts as a result."]}, "run_times": {"this_property": ["r²SCAN+rVV10 relaxation in a fixed cell, 11 runs (32 atoms, 96 k-points): from 29 s (5 steps) to 58 s (8 steps) on 16 vCPUs (AMD EPYC), summing to 7.8 min.", "r²SCAN+rVV10 single point with band energies, 3 runs (32 atoms, 24 k-points, bands at 81 k-points): 18 to 20 s each on 16 vCPUs (AMD EPYC), summing to 57 s.", "Together these used 2.3 vCPU-hours."]}}